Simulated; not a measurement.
{"formula": "GaSbTe3", "space_group": "P2_1/m", "property": "effective masses", "method": {"name": "r²SCAN+rVV10 without spin–orbit coupling or phonons, as the bare bands' conductivity masses, averaged over each edge's carriers at 300 K", "program": "The DFT code and BoltzTraP2 26.3.1"}, "notes": ["The layers lie in the ab plane.", "A carrier's mass is the harmonic mean over directions.", "The distance to the next band is the least at one k-point, among the states within 0.1 eV of the edge.", "Spin–orbit coupling on its heavy atoms can change the masses markedly.", "Coordinates of k are in the reciprocal axes of the conventional cell.", "The remaining notes are on the crystal's structure and ground state.", "Without spin–orbit coupling, a narrow gap in r²SCAN+rVV10 of a compound of Sb, Te, Hg or Tl can be too wide as well as too narrow."], "caution": "Some of these results are doubtful; see the notes after them.", "structure": {"cell": {"a": 6.896, "b": 4.231, "c": 11.515, "beta": 98.62}, "sites": [["Ga", "2e", 0.0194, 0.25, 0.2578], ["Sb", "2e", 0.4421, 0.25, 0.8255], ["Te", "2e", 0.1213, 0.25, 0.6342], ["Te", "2e", 0.3933, 0.25, 0.3248], ["Te", "2e", 0.7932, 0.25, 0.0538]], "relaxed_in": "r²SCAN+rVV10", "starting_structure": "a calculated one from the Alexandria database"}, "values": {"electron_mass_mₑ": 0.46, "electron_masses_by_direction_mₑ": {"along b": 0.25, "at 7° from a": 0.73, "at 7° from the normal to the ab plane": 0.88}, "electron_mass_within_layers_mₑ": 0.37, "electron_density_of_states_mass_mₑ": 0.5, "effective_density_of_conduction_states_at_300_K_per_cm3": 8.9e+18, "conduction_bottom_at": "Γ", "distance_to_the_next_conduction_band_eV": 0.68, "hole_mass_mₑ": 0.54, "hole_masses_by_direction_mₑ": {"along b": 0.28, "at 10° from a": 0.69, "at 10° from the normal to the ab plane": 2.0}, "hole_mass_within_layers_mₑ": 0.4, "hole_density_of_states_mass_mₑ": 1.6, "effective_density_of_valence_states_at_300_K_per_cm3": 5e+19, "valence_top_at": "near k = (0, 0.19, 0)", "distance_to_the_next_valence_band_eV": 0.11}, "ground_state": {"method": "r²SCAN+rVV10", "program": "dft", "energy_above_hull_meV_per_atom": 45, "magnetic_order": "none"}, "notes_on_the_results": {"notes": ["The gap of these bands, 0.22 eV, is well under HSE06's with spin–orbit coupling, 0.46, so a light band's mass is probably too light."], "on_the_method": {"known_error": "These bands' gap is far from HSE06's, which our tests don't cover, and a light band's mass can then be off by a factor of two or more."}}, "run_times": {"this_property": ["r²SCAN+rVV10 single point with band energies, 6 runs (10 atoms, 72 k-points): from 10 s (bands at 48 k-points) to 26 s (bands at 320 k-points) on 16 vCPUs (AMD EPYC), summing to 2.1 min.", "BoltzTraP2, band interpolation and Boltzmann transport (10 atoms, 4 bands, 781 irreducible k-points): 20 s on 4 vCPUs (Intel Xeon).", "Together these used 34 vCPU-minutes."]}}